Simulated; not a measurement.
{"material": "amorphous SiO₂/largely crystalline HfO₂ with an oxide layer of 50% Sr and 50% Zr, at 10.9×10¹⁴ cations/cm²", "family": "thinner and thicker dipole layers between amorphous silica and largely crystalline hafnia", "design": {"dopant": "Zr", "codopant": "Sr", "share": 50, "cations": 12}, "added_cations_1e14_per_cm2": {"Sr": 5.44, "Zr": 5.44}, "method": "Learned potentials made this structure. NEP89 quenched the two films, and PET-MAD relaxed them, and then, with every mass set to 25 u, melted the middle of the stack at 5000 K, held it at 3200 K for 4.5 ps, cooled it to 1400 K in 9 ps and then to 100 K, and relaxed it. r²SCAN at 500 eV (PAW, Γ point, dipole correction) then relaxed it for up to 12 steps, towards 0.12 eV/Å. Atoms tagged 0 stayed where the potentials put them, and those tagged 2 moved as one body. The undoped stacks' and crystalline oxides' values were calculated beforehand in the DFT code, with the same PAW files. A threshold shift is the vacuum step of a blank, which is the same stack with a layer of HfO₂, less this stack's. The blank's layer has as many cations as this one. What HSE06 adds to the blank is taken from a blank with eight. No cell was tested for whether bonds still join the silica to the hafnia.", "check_against_measurements": "At this dose the method failed its check. With La, Al and Y, mean shifts from the blank were 0.37 V off, where predicting no shift gives 0.29, though the three came out in the measured order. From the stack with no layer, which wasn't the check's zero, they were 0.20 V off. The measured values were interpolated or scaled from other doses, and the other elements and quantities are unchecked at this one. Measured with Sr alone, in other stacks: the most negative of five caps of unknown dose (Kirsch et al., Applied Physics Letters, 2008), whose shifts were 0.25 to 0.6 V in size (Sivasubramani et al., VLSI Symposium 2007). No measured shift was compared for Zr.", "limits": "There is no silicon channel, gate metal or fixed charge, and the layer was put at the interface by hand. The potentials have no explicit long-range electrostatics. PET-MAD's energies favour large dipoles more than r²SCAN's do, so it probably exaggerates differences between layers. The slab's free faces can set its gap. The melt's height is fixed by an assumed volume for each oxide, which the added thickness mostly repeats.", "note": "This is one small glass. Its step scatters from glass to glass by 0.6 to 1.2 V, depending on the layer, so only the mean of many is a prediction. A state's shares are as the DFT code divides it among the atoms, and another division would give other shares.", "zero_of_the_shifts": "The blank only adds HfO₂ to HfO₂, which should shift nothing, yet its vacuum step lies 0.41 ± 0.05 V from that of the stack with no layer, for an unknown cause. So the zero of these shifts is unsure by about that much, and those from the blank were mostly more negative than the measured ones.", "threshold_shift_of_all_cells_V": {"mean": -0.906, "standard_error": 0.074, "cells": 127, "mean_from_the_stack_with_no_layer": -0.501}, "r2SCAN": {"vacuum_step_hafnia_less_silica_eV": 1.145, "slab_gap_eV": 3.051, "highest_filled_state_shares": {"O": 0.96, "Si": 0.0, "Hf": 0.04, "Zr": 0.0, "Sr": 0.0}, "lowest_empty_state_shares": {"O": 0.68, "Si": 0.27, "Hf": 0.0, "Zr": 0.01, "Sr": 0.04}, "threshold_shift_V": -2.484, "largest_force_left_eV_per_angstrom": 0.08, "dopants": {"Sr": {"effective_coordination_number": 5.34, "oxygen_bond_angstrom": 2.543, "share_of_its_oxygens_on_Si": 0.65, "share_of_its_oxygens_on_Hf": 0.23}, "Zr": {"effective_coordination_number": 5.14, "oxygen_bond_angstrom": 2.069, "share_of_its_oxygens_on_Si": 0.5, "share_of_its_oxygens_on_Hf": 0.27}}, "Si_O_Si_bridges": 40, "oxygens_on_one_Si": 16, "O_O_bonds": 0}, "structure_from_the_learned_potentials": {"cell_angstrom": [10.5, 10.5, 30.0], "elements": "O O O O O O O O O O Si O O Si O Si O Si Si Si O O Si O Si Si O O O O O O O O O Si Si Si Si O O O O Si Si Si Si O O O O O O Si O Si Si Si O Si Si O O O Si O O O O O O O Hf O O Hf O O O Hf Hf O Hf O Hf Hf Hf Hf O Hf O O Hf O O O Hf Hf Hf O O O O O O O O O O O O Hf Hf O Hf Hf O O O Hf O O Hf O O O O O Hf O O O O O O Hf O O Hf O O O O Hf O O Zr Sr O Sr O Sr O Zr O O Zr O Sr Zr O Zr O O O O O O O Sr O O Sr Zr", "tags": "000000101001100110010111001110000001011111110011010100101011101010111111111211222211112211212122112222211112221211221211111121212122122122112222111111111111111111111111111111", "positions_angstrom": [[5.554, 1.892, 5.998], [6.562, 4.452, 5.489], [10.26, 9.547, 7.435], [0.335, 1.472, 8.554], [4.855, 10.169, 7.362], [3.696, 0.195, 5.021], [10.192, 3.162, 11.055], [0.95, 10.071, 5.108], [2.8, 8.357, 10.27], [6.982, 8.707, 7.463], [5.445, 3.518, 6.292], [8.175, 2.95, 15.183], [5.573, 1.478, 9.508], [2.313, 3.588, 5.925], [0.058, 5.784, 7.7], [3.536, 7.184, 9.388], [8.576, 0.22, 14.936], [0.138, 5.9, 6.086], [1.889, 1.726, 8.157], [8.606, 7.416, 14.511], [4.656, 7.613, 8.267], [2.419, 6.54, 8.412], [7.951, 1.466, 15.839], [8.251, 4.136, 9.434], [2.177, 0.62, 5.481], [10.296, 10.442, 8.763], [7.946, 4.056, 12.103], [0.912, 9.956, 9.841], [7.987, 1.919, 10.522], [8.821, 9.131, 5.404], [3.919, 3.954, 5.834], [5.776, 3.847, 7.882], [0.394, 7.495, 5.736], [2.238, 0.575, 7.09], [6.264, 9.827, 5.222], [5.636, 0.246, 10.608], [7.304, 8.705, 5.849], [4.27, 2.143, 10.244], [0.977, 6.089, 8.982], [3.946, 6.165, 10.575], [8.871, 10.259, 9.551], [6.25, 5.526, 9.922], [8.524, 5.88, 14.092], [4.969, 2.053, 15.357], [7.601, 5.665, 5.932], [6.919, 4.729, 8.686], [8.386, 0.45, 10.959], [10.15, 7.924, 14.832], [7.612, 5.646, 7.554], [4.539, 3.62, 10.775], [9.173, 5.46, 5.485], [0.814, 8.829, 12.171], [2.057, 3.175, 7.473], [10.387, 9.056, 5.892], [0.367, 7.352, 9.877], [5.102, 0.3, 5.878], [5.102, 5.151, 11.071], [5.566, 8.991, 8.228], [1.803, 3.719, 12.41], [1.215, 8.555, 10.644], [8.591, 3.351, 10.835], [7.103, 7.134, 5.395], [5.733, 5.424, 12.504], [1.957, 2.213, 5.059], [0.744, 4.414, 11.44], [1.336, 4.87, 5.575], [5.591, 9.361, 9.792], [0.019, 5.658, 12.109], [4.317, 0.884, 11.408], [1.224, 4.82, 9.923], [2.829, 1.846, 9.514], [8.266, 8.381, 13.208], [4.83, 0.966, 19.729], [1.325, 9.991, 20.954], [2.056, 9.087, 16.331], [1.311, 7.228, 23.446], [4.833, 9.969, 21.116], [4.828, 7.491, 21.318], [8.311, 5.862, 24.922], [10.062, 4.562, 24.551], [4.814, 1.978, 23.449], [4.814, 5.859, 24.918], [10.08, 3.59, 20.944], [8.216, 7.513, 21.319], [1.33, 0.99, 19.469], [8.314, 6.17, 19.722], [6.56, 9.811, 24.548], [6.564, 4.566, 24.549], [10.043, 10.242, 19.185], [6.563, 8.881, 20.784], [6.56, 8.339, 23.156], [3.2, 7.586, 19.305], [1.31, 1.977, 23.45], [1.318, 2.174, 21.289], [1.31, 8.668, 24.971], [8.309, 0.609, 24.926], [4.808, 6.125, 19.777], [10.048, 9.003, 20.919], [10.059, 9.813, 24.549], [3.062, 3.088, 23.165], [10.062, 3.089, 23.163], [8.308, 8.668, 24.968], [4.815, 3.419, 24.976], [10.068, 2.34, 19.366], [1.408, 7.513, 21.307], [4.741, 4.615, 21.125], [4.801, 2.167, 21.353], [4.808, 0.609, 24.921], [10.062, 8.338, 23.159], [3.061, 8.34, 23.159], [5.068, 8.252, 16.436], [8.311, 7.227, 23.444], [3.0, 3.551, 20.902], [10.035, 7.551, 19.54], [4.81, 7.227, 23.444], [3.062, 4.562, 24.551], [1.41, 6.62, 17.706], [1.312, 5.858, 24.92], [8.348, 6.223, 17.668], [6.571, 3.588, 20.917], [6.495, 7.518, 19.247], [1.32, 1.186, 17.421], [1.256, 6.226, 19.687], [6.324, 5.352, 15.573], [8.312, 3.42, 24.976], [6.51, 10.305, 19.235], [10.059, 5.81, 22.964], [8.306, 2.167, 21.279], [8.312, 1.976, 23.451], [3.113, 2.287, 19.351], [1.311, 3.416, 24.979], [3.054, 0.561, 22.965], [6.511, 2.294, 19.387], [3.061, 5.812, 22.965], [10.057, 0.56, 22.966], [3.076, 8.925, 20.849], [4.811, 8.667, 24.972], [6.558, 0.561, 22.965], [8.272, 1.008, 19.481], [10.076, 5.012, 19.385], [1.308, 0.608, 24.923], [6.563, 5.811, 22.961], [6.564, 3.09, 23.162], [3.06, 9.814, 24.549], [5.504, 2.907, 14.109], [4.163, 2.922, 16.457], [6.938, 4.327, 14.013], [10.102, 8.375, 17.313], [3.148, 10.294, 19.244], [8.364, 6.482, 11.559], [6.928, 10.441, 11.548], [6.113, 9.513, 14.671], [8.331, 4.645, 21.145], [2.998, 4.503, 17.049], [3.985, 0.791, 14.974], [1.319, 4.675, 21.141], [2.154, 0.468, 15.859], [6.301, 1.189, 15.885], [9.634, 3.745, 17.287], [3.243, 7.583, 17.06], [8.469, 1.425, 17.368], [6.471, 6.713, 16.973], [3.052, 6.06, 15.724], [9.523, 0.4, 12.069], [6.558, 5.043, 19.451], [1.301, 4.026, 16.293], [2.946, 4.924, 19.244], [0.956, 0.459, 14.245], [7.665, 7.943, 15.713], [1.089, 5.565, 14.333], [8.286, 9.994, 20.964], [4.637, 5.999, 17.727], [1.44, 1.377, 11.933], [9.972, 9.721, 13.669]]}, "structure_after_r2SCAN": {"cell_angstrom": [10.5, 10.5, 30.0], "elements": "O O O O O O O O O O Si O O Si O Si O Si Si Si O O Si O Si Si O O O O O O O O O Si Si Si Si O O O O Si Si Si Si O O O O O O Si O Si Si Si O Si Si O O O Si O O O O O O O Hf O O Hf O O O Hf Hf O Hf O Hf Hf Hf Hf O Hf O O Hf O O O Hf Hf Hf O O O O O O O O O O O O Hf Hf O Hf Hf O O O Hf O O Hf O O O O O Hf O O O O O O Hf O O Hf O O O O Hf O O Zr Sr O Sr O Sr O Zr O O Zr O Sr Zr O Zr O O O O O O O Sr O O Sr Zr", "tags": "000000101001100110010111001110000001011111110011010100101011101010111111111211222211112211212122112222211112221211221211111121212122122122112222111111111111111111111111111111", "positions_angstrom": [[5.554, 1.892, 5.998], [6.562, 4.452, 5.489], [10.26, 9.547, 7.435], [0.335, 1.472, 8.554], [4.855, 10.169, 7.362], [3.696, 0.195, 5.021], [10.217, 3.067, 10.949], [0.95, 10.071, 5.108], [2.813, 8.338, 10.232], [6.982, 8.707, 7.463], [5.445, 3.518, 6.292], [8.163, 2.722, 15.052], [5.568, 1.468, 9.49], [2.313, 3.588, 5.925], [0.058, 5.784, 7.7], [3.544, 7.158, 9.373], [8.505, 0.012, 14.764], [0.138, 5.9, 6.086], [1.889, 1.726, 8.157], [8.578, 7.235, 14.384], [4.656, 7.613, 8.267], [2.446, 6.503, 8.383], [7.906, 1.242, 15.695], [8.255, 4.09, 9.371], [2.177, 0.62, 5.481], [10.296, 10.442, 8.763], [7.946, 3.934, 12.002], [0.925, 9.927, 9.812], [8.028, 1.833, 10.391], [8.821, 9.131, 5.404], [3.919, 3.954, 5.834], [5.776, 3.847, 7.882], [0.394, 7.495, 5.736], [2.238, 0.575, 7.09], [6.264, 9.827, 5.222], [5.639, 0.248, 10.601], [7.304, 8.705, 5.849], [4.26, 2.126, 10.23], [1.01, 6.046, 8.963], [3.964, 6.153, 10.562], [8.872, 10.174, 9.52], [6.267, 5.517, 9.921], [8.522, 5.703, 13.956], [4.951, 1.836, 15.14], [7.601, 5.665, 5.932], [6.919, 4.729, 8.686], [8.396, 0.386, 10.925], [10.121, 7.746, 14.7], [7.612, 5.646, 7.554], [4.537, 3.61, 10.706], [9.173, 5.46, 5.485], [0.839, 8.749, 12.122], [2.057, 3.175, 7.473], [10.387, 9.056, 5.892], [0.396, 7.304, 9.842], [5.102, 0.3, 5.878], [5.106, 5.116, 11.057], [5.566, 8.991, 8.228], [1.881, 3.567, 12.258], [1.228, 8.516, 10.599], [8.618, 3.26, 10.744], [7.103, 7.134, 5.395], [5.732, 5.334, 12.486], [1.957, 2.213, 5.059], [0.795, 4.285, 11.346], [1.336, 4.87, 5.575], [5.596, 9.361, 9.787], [0.074, 5.526, 12.02], [4.309, 0.872, 11.386], [1.263, 4.74, 9.838], [2.832, 1.819, 9.494], [8.25, 8.204, 13.077], [4.856, 0.585, 19.521], [1.348, 9.62, 20.764], [2.041, 8.843, 16.193], [1.337, 6.818, 23.229], [4.852, 9.596, 20.895], [4.855, 7.113, 21.106], [8.336, 5.452, 24.704], [10.087, 4.153, 24.333], [4.839, 1.568, 23.232], [4.839, 5.449, 24.701], [10.104, 3.231, 20.759], [8.236, 7.135, 21.099], [1.352, 0.631, 19.312], [8.353, 5.802, 19.518], [6.585, 9.401, 24.331], [6.589, 4.156, 24.332], [10.071, 9.873, 18.99], [6.59, 8.517, 20.599], [6.585, 7.929, 22.939], [3.196, 7.219, 19.126], [1.336, 1.567, 23.233], [1.345, 1.803, 21.083], [1.335, 8.258, 24.754], [8.335, 0.2, 24.708], [4.825, 5.752, 19.583], [10.076, 8.628, 20.75], [10.085, 9.403, 24.332], [3.088, 2.678, 22.947], [10.087, 2.679, 22.945], [8.334, 8.258, 24.751], [4.84, 3.009, 24.758], [10.092, 1.967, 19.195], [1.441, 7.133, 21.105], [4.765, 4.241, 20.916], [4.833, 1.786, 21.138], [4.833, 0.199, 24.704], [10.087, 7.928, 22.942], [3.087, 7.93, 22.942], [5.074, 8.048, 16.34], [8.336, 6.817, 23.226], [3.038, 3.168, 20.703], [10.085, 7.177, 19.363], [4.836, 6.817, 23.227], [3.088, 4.153, 24.334], [1.465, 6.244, 17.485], [1.337, 5.448, 24.702], [8.386, 5.978, 17.468], [6.592, 3.217, 20.713], [6.507, 7.167, 19.038], [1.298, 0.978, 17.261], [1.291, 5.854, 19.492], [6.326, 5.111, 15.464], [8.338, 3.01, 24.758], [6.553, 9.923, 19.035], [10.084, 5.4, 22.746], [8.324, 1.798, 21.071], [8.337, 1.566, 23.233], [3.145, 1.888, 19.172], [1.336, 3.006, 24.761], [3.079, 0.151, 22.747], [6.528, 1.922, 19.188], [3.087, 5.402, 22.747], [10.082, 0.15, 22.748], [3.095, 8.557, 20.67], [4.836, 8.257, 24.755], [6.584, 0.151, 22.747], [8.294, 0.644, 19.309], [10.105, 4.643, 19.166], [1.334, 0.198, 24.706], [6.588, 5.401, 22.744], [6.589, 2.68, 22.944], [3.085, 9.404, 24.332], [5.512, 2.683, 13.894], [4.161, 2.699, 16.243], [6.945, 4.128, 13.94], [10.116, 8.061, 17.187], [3.154, 9.898, 19.011], [8.406, 6.336, 11.486], [6.929, 10.441, 11.537], [6.063, 9.301, 14.575], [8.357, 4.276, 20.924], [3.027, 4.308, 16.815], [3.972, 0.571, 14.742], [1.355, 4.306, 20.916], [2.182, 0.233, 15.763], [6.262, 0.984, 15.724], [9.793, 3.314, 17.108], [3.261, 7.355, 16.929], [8.464, 1.125, 17.194], [6.491, 6.504, 16.872], [3.106, 5.888, 15.511], [9.538, 0.314, 12.016], [6.581, 4.691, 19.244], [1.366, 3.774, 15.996], [2.985, 4.547, 19.022], [0.924, 0.283, 14.197], [7.639, 7.746, 15.583], [1.086, 5.471, 14.268], [8.317, 9.623, 20.771], [4.648, 5.736, 17.528], [1.496, 1.24, 11.988], [9.944, 9.568, 13.606]]}, "run_times": ["melt and quench of 2 cells with the learned potential PET-MAD, 64 runs (174 atoms): 2,868 to 5,263 s each on 4 vCPUs (AMD EPYC, Intel Xeon).", "r²SCAN relaxation, 127 runs (174 atoms): 126 to 1,047 s each on 16 vCPUs (AMD EPYC, Intel Xeon).", "HSE06 single point, 4 runs (174 atoms): 421 to 773 s each on 16 vCPUs (AMD EPYC)."]}